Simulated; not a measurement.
{"formula": "Sr8Pt2Au3", "space_group": "Cmmm", "property": "Bader charges", "method": {"name": "r²SCAN, with Bader's analysis of the density", "program": "our DFT code", "known_error": "In our tests on over 100 crystals, our DFT code's and VASP's mean charges of an element differed by 0.01 e in the median, and by about 0.3 e at most, in perchlorates, where our DFT code's match a calculation with all the electrons."}, "notes": ["Sites are numbered by element in the order of the structure's list, and are given only where an element's atoms differ by 0.05 e or more.", "A Bader charge is not an oxidation state: in a salt it's usually smaller, and in an alloy it also counts how the atoms share the space.", "Our own script averages the atoms' charges, and gives any maximum of the density on a bond between two like atoms of a non-metal or metalloid to those atoms.", "Electrons between the atoms, as in an electride, count as an atom's unless the density has a maximum there.", "The values leave out spin–orbit coupling."], "values": {"mean_charges_e": {"Sr": 1.25, "Pt": -2.32, "Au": -1.78}, "charges_of_unlike_sites_e": {"Sr1": 1.22, "Sr2": 1.27, "Sr3": 1.24, "Au1": -1.4, "Au2": -1.96}, "mean_basin_volumes_Å3": {"Sr": 23.1, "Pt": 51.6, "Au": 44.2}}, "structure": {"cell": {"a": 10.65, "b": 14.974, "c": 5.274}, "sites": [["Sr", "4i", 0, 0.1291, 0], ["Sr", "4i", 0, 0.3739, 0], ["Sr", "8q", 0.2486, 0.3723, 0.5], ["Pt", "4j", 0, 0.2485, 0.5], ["Au", "2c", 0.5, 0, 0.5], ["Au", "4g", 0.2452, 0, 0]], "relaxed_in": "r²SCAN", "starting_structure": "a calculated one from the Alexandria database"}, "ground_state": {"method": "r²SCAN", "program": "our DFT code", "energy_above_hull_meV_per_atom": 53, "magnetic_order": "none"}, "run_times": {"this_property": ["Our DFT code, r²SCAN single point with Bader charges (13 atoms, 240 k-points): 16 s on 16 vCPUs (Intel Xeon)."]}}